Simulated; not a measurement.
{"formula": "Ag3(SO4)F", "space_group": "P-43m", "property": "Pockels effect", "method": {"name": "r²SCAN perturbation theory for χ⁽²⁾, the Raman tensors, the Born charges and the vibrations at Γ, in a clamped cell at 0 K and at low optical frequency", "program": "The DFT code, with our own scripts for combining those by Veithen, Gonze and Ghosez's formula", "known_error": "In our tests on three crystals whose gaps in r²SCAN are under 1.5 eV, CdSe's r was 0.9 times the measured one, GaAs's 1.4 times, and CuCl's had the wrong sign."}, "notes": ["r is in Voigt's notation, with x, y and z along a, b and c. Symmetry gives the entries that aren't listed, and all change sign in the inverted crystal.", "Each largest value is over all polarisations of the light and directions of the field. The field's sense, which isn't given, is the one that makes r positive, and its parts' signs follow that.", "A field E changes the refractive index n by −n³rE/2.", "A direction in square brackets is a lattice vector's.", "The remaining notes are on the crystal's structure and ground state.", "r²SCAN puts Cu's and Ag's filled d levels too high, so such a compound's gap is typically 0.8 to 1.5 eV too narrow, and can close."], "values": {"largest_r_pm_per_V": 0.47, "largest_n3r_pm_per_V": 2.98, "largest_n3r_over_the_permittivity_along_the_field_pm_per_V": 0.34, "of_the_largest_r": {"light_polarised": "along [111]", "field": "along [111]", "electrons_part_pm_per_V": 0.18, "ions_part_pm_per_V": 0.29, "clamped_permittivity_along_the_field": 8.7, "vibrations_that_give_most": [{"frequency_cm-1": 138, "part_pm_per_V": 0.82, "kinetic_energy": "48% on O, 27% on Ag and 21% on S"}, {"frequency_cm-1": 1053, "part_pm_per_V": -0.38, "kinetic_energy": "56% on O and 44% on S"}, {"frequency_cm-1": 589, "part_pm_per_V": 0.25, "kinetic_energy": "76% on O and 24% on S"}]}, "r_pm_per_V": {"r41": -0.41}, "electrons_parts_pm_per_V": {"r41": -0.16}, "ions_parts_pm_per_V": {"r41": -0.25}, "refractive_index": 1.851}, "structure": {"cell": {"a": 4.995}, "sites": [["Ag", "3c", 0, 0.5, 0.5], ["S", "1a", 0, 0, 0], ["O", "4e", 0.1717, 0.1717, 0.1717], ["F", "1b", 0.5, 0.5, 0.5]], "relaxed_in": "r²SCAN", "starting_structure": "a calculated one, made by putting other elements into a structure from the Materials Project or the Crystallography Open Database and relaxing it with the learned potential PET-OMat"}, "ground_state": {"method": "r²SCAN", "program": "dft", "energy_above_hull_meV_per_atom": 7, "magnetic_order": "none"}, "notes_on_the_results": {"notes": ["The electrons' response keeps r²SCAN's own gap, which is about 1.3 eV on its k-mesh, though a mesh can miss the band edges. The cell is clamped, as above its acoustic resonances, so the part that a piezoelectric strain adds is left out.", "The product n³r is largest for about the same light and field as r.", "The ratio of n³r to the clamped permittivity along the field is largest for about the same light and field as r."]}, "run_times": {"this_property": ["r²SCAN DFPT Raman tensors and χ⁽²⁾ with their ground state (9 atoms, 5×5×5 k-mesh, further k-points of its own for the field's response): 29 s on 16 vCPUs (AMD EPYC).", "r²SCAN DFPT Γ-point phonons, permittivity and Born charges with their ground state (9 atoms, 128 k-points, further k-points of its own for the field's response): 90 s on 4 vCPUs (Intel Xeon Platinum 8124M).", "Together these used 14 vCPU-minutes."]}}